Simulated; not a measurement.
{"formula": "AlSiO3", "space_group": "P-31m", "property": "spin–orbit splittings at the band edges", "method": {"name": "r²SCAN with spin–orbit coupling", "program": "dft", "known_error": "In our tests on 11 semiconductors with no atom heavier than tellurium, r²SCAN's split-off energies were typically 5% under the measured ones (in Carrier and Wei, arXiv:cond-mat/0403409), while its gaps are usually too narrow, and its spin splittings have had only one test against measurement (Sakano et al., arXiv:1205.3005)."}, "notes": ["The bands, and so the gap, were made self-consistent with spin–orbit coupling, with no atom moved.", "The crystal has an inversion, which with time reversal keeps every level twofold, so no band's spins are split.", "The remaining notes are on the crystal's structure and ground state.", "The gap in r²SCAN is typically 20 to 30% too narrow, by our tests."], "values": {"r²SCAN_gap_without_the_coupling_eV": 5.89, "r²SCAN_gap_with_the_coupling_eV": 5.89, "valence_top_at": "A", "conduction_bottom_at": "M", "valence_spin_splitting_meV": 0, "valence_spin_splitting_coefficient_α_eV_Å": 0, "conduction_spin_splitting_meV": 0, "conduction_spin_splitting_coefficient_α_eV_Å": 0}, "structure": {"cell": {"a": 4.712, "c": 5.587}, "sites": [["Al", "2c", "1/3", "2/3", 0], ["Si", "2e", 0, 0, 0.292], ["O", "6k", 0.33, 0, 0.1871]], "relaxed_in": "r²SCAN", "starting_structure": "a calculated one from the Alexandria database"}, "ground_state": {"method": "r²SCAN", "program": "dft", "energy_above_hull_meV_per_atom": 82, "magnetic_order": "none"}, "notes_on_the_results": {"notes": ["Without the coupling, neither edge is a threefold level that lies clear of the other bands, so no split-off energy is given."]}, "run_times": {"this_property": ["r²SCAN+SOC single point with band energies (10 atoms, 100 k-points, with a search for the band edges over many further k-points): 5 s on 16 vCPUs (AMD EPYC)."]}}